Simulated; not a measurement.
{"formula": "Au2Sn", "space_group": "I4/mmm", "property": "Mössbauer parameters", "of": {"nucleus": "119Sn"}, "method": {"name": "r²SCAN", "program": "dft", "known_error": "In our tests its isomer shifts missed 27 measured ones by 0.12 mm/s on average, and its splittings were typically a quarter off, and too large for tin(II)."}, "notes": ["The parameters are for atoms at rest. Velocities are for the γ ray of 23.87 keV. The splitting has the sign of eQVzz, for the excited level's tabulated quadrupole moment Q of −132 mb (Stone, IAEA, INDC(NDS)-0833, 2021).", "The isomer shift is against CaSnO₃ or SnO₂, from the density at the nucleus by a straight line that is fitted to the measured shifts of 27 sites. How well it ranks similar crystals hasn't been tested.", "Spin–orbit coupling is left out, which can move the gradients at and beside Au and Sn. In our tests it moved some heavy elements' by next to nothing, and Bi's in Bi₂Se₃ by over half."], "values": {"sites": {"Sn": {"isomer_shift_mm_per_s": 2.35, "quadrupole_splitting_mm_per_s": 1.52, "Vzz_1e21_V_per_m2": -18.3, "asymmetry": 0, "Vzz_axis": "along c (towards a neighbouring Au)"}}}, "structure": {"cell": {"a": 3.805, "c": 8.333}, "sites": [["Au", "4e", 0, 0, 0.3325], ["Sn", "2a", 0, 0, 0]], "relaxed_in": "r²SCAN", "starting_structure": "a calculated one from the Alexandria database"}, "ground_state": {"method": "r²SCAN", "program": "dft", "energy_above_hull_meV_per_atom": 46, "magnetic_order": "none"}, "notes_on_the_results": {"notes": ["By Löwdin's projections, Sn's valence shell holds 1.70 s and 2.77 p electrons, of which the p orbital along the axis of Vzz holds 1.09 electrons, and the two across it 0.84 each on average. These counts move charge from anions to cations, so they compare only between sites with like neighbours, and to about 0.03 electron. In our tests such counts followed large changes of a gradient, but not always those of about 10%. In a few test crystals an s electron was worth about +3.6 mm/s of shift, and a p electron −0.4.", "The remaining notes are on the crystal's structure and ground state.", "Another structure of this formula, one from Alexandria in space group Pnma, lies 26 meV per atom below the crystal."]}, "run_times": {"this_property": ["r²SCAN single point with electric field gradients (3 atoms, 16,200 k-points): 12 s on 16 vCPUs (AMD EPYC).", "r²SCAN single point with electric field gradients (3 atoms, 6,912 k-points): 19 s on 4 vCPUs (AMD EPYC).", "r²SCAN single point (3 atoms, 3,888 k-points): 17 s on 4 vCPUs (AMD EPYC).", "Together these used 5.6 vCPU-minutes."]}}